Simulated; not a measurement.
{"formula": "MgRu2O6", "space_group": "P321", "property": "Bader charges", "method": {"name": "r²SCAN, with Bader's analysis of the density", "program": "our DFT code", "known_error": "In our tests on over 100 crystals, our DFT code's and VASP's mean charges of an element differed by 0.01 e in the median, and by about 0.3 e at most, in perchlorates, where our DFT code's match a calculation with all the electrons."}, "notes": ["A Bader charge is not an oxidation state: in a salt it's usually smaller, and in an alloy it also counts how the atoms share the space.", "Our own script averages the atoms' charges, and gives any maximum of the density on a bond between two like atoms of a non-metal or metalloid to those atoms.", "Electrons between the atoms, as in an electride, count as an atom's unless the density has a maximum there.", "The remaining notes are on the crystal's structure and ground state.", "Without a U, r²SCAN can turn an insulating oxide or halide with moments into a metal.", "r²SCAN can give a metal moments that are too large, or that the real one lacks, and can choose the wrong order."], "caution": "The crystal's structure or ground state is in some doubt; see the notes after the results.", "values": {"mean_charges_e": {"Mg": 1.76, "Ru": 2.14, "O": -1.0}, "mean_basin_volumes_Å3": {"Mg": 4.3, "Ru": 9.9, "O": 11.2}}, "structure": {"cell": {"a": 8.559, "c": 4.312}, "sites": [["Mg", "1a", 0, 0, 0], ["Mg", "2d", "1/3", "2/3", 0.4974], ["Ru", "3e", 0.3438, 0, 0], ["Ru", "3f", 0.6775, 0, 0.5], ["O", "6g", 0.1029, 0.5583, 0.2504], ["O", "6g", 0.1107, 0.2307, 0.2436], ["O", "6g", 0.2157, 0.4357, 0.7435]], "relaxed_in": "r²SCAN", "starting_structure": "a calculated one from the Alexandria database"}, "ground_state": {"method": "r²SCAN", "program": "our DFT code", "energy_above_hull_meV_per_atom": 52, "magnetic_order": "ferrimagnetic"}, "notes_on_the_results": {"notes": ["The remaining notes are on the crystal's structure and ground state.", "The crystal lies 52 meV per atom above another structure of this formula, one from OQMD in space group P4_2/mnm.", "Its opposed Ru moments are equal, as in an antiferromagnet, and it counts as ferrimagnetic only because no symmetry relates their sites.", "The ground state leaves out spin–orbit coupling, which is strong on Ru, and can change or remove the moments, and with them the order and any gap."]}, "run_times": {"this_property": ["Our DFT code, r²SCAN single point with Bader charges (27 atoms, 360 k-points, spin-polarised): 74 s on 16 vCPUs (AMD EPYC)."]}}